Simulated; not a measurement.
{"formula": "SbTeI", "space_group": "C2/m", "property": "relaxed structure and ground state", "method": {"name": "optB86b-vdW", "program": "VASP 6.6.1", "in_general": "The crystal is relaxed with density functional theory in VASP, a plane-wave PAW code, using optB86b-vdW, a nonlocal van der Waals functional, with spin. DFT starts from a learned potential's guess (PET-MAD or PET-OMat) where that lies near the starting structure, and from the starting structure too where the guess goes far. A few collinear magnetic orders are tried wherever a moment survives, and the relaxation keeps the starting symmetry unless such an order lowers it. All this is at 0 K, for perfectly ordered crystals, without zero-point energy, spin–orbit coupling or a Hubbard U. VASP gives the energies, forces and stresses, and our own optimiser moves the atoms and the cell, with the stress corrected for the finite cutoff.", "caveats": ["Spin–orbit coupling, which is left out, may narrow this gap. In our tests on 207 iodides, pooled over methods from PBE and r²SCAN to hybrids and G₀W₀, it took 0.2 eV off the gap in the median, and up to 0.5.", "It is sometimes given in P-1, a subgroup of this structure's C2/m."]}, "values": {"volume_Å3_per_atom": 35.29, "density_g_per_cm3": 5.9, "formation_energy_eV_per_atom": -0.228, "band_gap_eV": 0.73, "least_direct_gap_eV": 1.02, "magnetic_order": "none"}, "structure": {"cell": {"a": 13.789, "b": 4.244, "c": 9.252, "beta": 128.54}, "sites": [["Sb", "4i", 0.1335, 0, 0.2522], ["Te", "4i", 0.1732, 0, 0.5957], ["I", "4i", 0.4181, 0, 0.1345]], "relaxed_in": "optB86b-vdW", "starting_structure": "a measured one from the Crystallography Open Database", "before_relaxation": {"space_group": "C2/m", "cell": {"a": 13.676, "b": 4.228, "c": 9.194, "beta": 128.59}, "sites": [["Sb", "4i", 0.1342, 0, 0.2534], ["Te", "4i", 0.174, 0, 0.5944], ["I", "4i", 0.4184, 0, 0.1365]]}}, "measured": ["Measured at an unlisted temperature: a = 13.676 Å, b = 4.228 Å, c = 9.194 Å and β = 128.59° (Ibanez et al., Journal of Solid State Chemistry, 1983; COD 1008205). The relaxed volume is 1.9% larger. In the measured cell, the relaxed fractional coordinates put every atom within 0.03 Å of its measured place."], "notes_on_the_results": {"notes": ["Relaxed SbTeI: space group C2/m, 6 atoms in the primitive cell, 35.29 Å³ per atom, 5.90 g/cm³", "Neighbours: Sb has 3 Te (1 at 2.87 and 2 at 2.99 Å), 4 I (2 at 3.24 and 2 at 3.83 Å) and 1 Sb at 3.73 Å. Te has 3 Sb (1 at 2.87 and 2 at 2.99 Å). I has 4 Sb (2 at 3.24 and 2 at 3.83 Å, the nearest two 82° apart).", "The strongest bonds, judged by their lengths, form chains, and the shortest contact between those is Sb–Sb at 3.73 Å.", "Formation energy: −0.228 eV per atom, from rhombohedral Sb (space group R-3m), trigonal Te (space group P3_121) and solid I₂ (space group Cmce).", "Magnetism: no moments survive from a start with parallel spins.", "Band gap (optB86b-vdW): 0.73 eV, indirect, from a point near k = (0, 0.15, 0) to a point near k = (0.34, 0, 0.35). The least direct gap is 1.02 eV, at a point near k = (0.38, 0, 0.34). Spin–orbit coupling, which is left out, may narrow this gap. In our tests on 207 iodides, pooled over methods from PBE and r²SCAN to hybrids and G₀W₀, it took 0.2 eV off the gap in the median, and up to 0.5. Here k is in the reciprocal axes of the conventional cell."]}, "run_times": {"this_calculation": ["VASP, optB86b-vdW single point (6 atoms, 24 k-points, spin-polarised, light settings): 37 s on 16 vCPUs (AMD EPYC).", "The learned potential PET-OMat, finite-difference Hessian to precondition DFT's relaxation, 2 runs (6 atoms): 8 s each on 4 vCPUs (AMD EPYC).", "VASP, optB86b-vdW relaxation, 2 runs (6 atoms): 2.6 min (108 k-points, 3 steps) and 3.2 min (48 k-points, 7 steps) on 16 vCPUs (AMD EPYC).", "VASP, optB86b-vdW single point with band energies (6 atoms, 108 k-points, bands at 216 k-points): 2.8 min on 16 vCPUs (AMD EPYC).", "Together these used 2.5 vCPU-hours."]}}